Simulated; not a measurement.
{"formula": "MgO", "space_group": "Pm-3m", "property": "Bader charges", "method": {"name": "r²SCAN, with Bader's analysis of the density", "program": "our DFT code", "known_error": "In our tests on over 100 crystals, our DFT code's and VASP's mean charges of an element differed by 0.01 e in the median, and by about 0.3 e at most, in perchlorates, where our DFT code's match a calculation with all the electrons."}, "notes": ["A Bader charge is not an oxidation state: in a salt it's usually smaller, and in an alloy it also counts how the atoms share the space.", "Our own script averages the atoms' charges, and gives any maximum of the density on a bond between two like atoms of a non-metal or metalloid to those atoms.", "The remaining notes are on the crystal's structure and ground state.", "The gap in r²SCAN is typically 20 to 30% too narrow, by our tests."], "values": {"mean_charges_e": {"Mg": 1.73, "O": -1.73}, "mean_basin_volumes_Å3": {"Mg": 4.7, "O": 13.3}}, "structure": {"cell": {"a": 2.623}, "sites": [["Mg", "1a", 0, 0, 0], ["O", "1b", 0.5, 0.5, 0.5]], "relaxed_in": "r²SCAN", "starting_structure": "a calculated one from the Open Quantum Materials Database"}, "ground_state": {"method": "r²SCAN", "program": "our DFT code", "energy_above_hull_meV_per_atom": 810, "magnetic_order": "none"}, "notes_on_the_results": {"notes": ["The remaining notes are on the crystal's structure and ground state.", "The crystal lies 810 meV per atom above another structure of this formula, a measured one (COD 9006768) in space group Fm-3m."]}, "run_times": {"this_property": ["Our DFT code, r²SCAN single point with Bader charges (2 atoms, 2,048 k-points): 2 s on 4 vCPUs (AMD EPYC)."]}}